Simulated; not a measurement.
{"formula": "K3VO4", "space_group": "I-42m", "property": "refractive index and optical absorption", "method": {"name": "r²SCAN by independent particles, moved to HSE06's gap, without excitons, local fields, phonons or spin–orbit coupling", "program": "dft", "known_error": "In our tests on 54 crystals with direct gaps over 1.2 eV, it missed the refractive index measured below the gap by 3% on average, while Abbe numbers were about a quarter too high, and absorption near the edge was often only half the measured."}, "notes": ["The onsets share the error of HSE06's gap. In our tests on 35 oxides of early transition metals to which it gave over 4 eV, HSE06's gap was always wider than the measured one, mostly an edge of absorption, by 1.0 eV on average.", "Coordinates of k are in the reciprocal axes of the conventional cell.", "The remaining notes are on the crystal's structure and ground state.", "In a chromate or an alkali metal's vanadate, the gap in r²SCAN can be too wide, as four were by 15 to 23% in our tests."], "caution": "The crystal's structure or ground state is in some doubt; see the notes after the results.", "values": {"refractive_index_at_long_wavelengths": 1.66, "electronic_permittivity": 2.76, "refractive_index_at_589_nm": 1.69, "birefringence_at_long_wavelengths": 0.003, "birefringence_at_589_nm": 0.004, "abbe_number": 30, "onset_of_direct_absorption_at_1_per_μm_eV": 5.39, "onset_above_band_gap_eV": 0.19, "onset_of_direct_absorption_at_10_per_μm_eV": 5.49, "direct_absorption_at_589_nm_per_μm": 0, "efficiency_of_an_ideal_solar_cell_0.5_μm_thick_by_direct_absorption_percent": 0.0}, "structure": {"cell": {"a": 5.596, "c": 10.262}, "sites": [["K", "2a", 0, 0, 0], ["K", "4d", 0, 0.5, 0.25], ["V", "2b", 0, 0, 0.5], ["O", "8i", 0.1787, 0.1787, 0.4045]], "relaxed_in": "r²SCAN", "starting_structure": "a calculated one from the Materials Project"}, "ground_state": {"method": "r²SCAN", "program": "dft", "energy_above_hull_meV_per_atom": 71, "magnetic_order": "none"}, "notes_on_the_results": {"notes": ["Every transition is moved up by 1.06 eV, which makes the least direct gap 5.26 eV, as in HSE06. The band gap in HSE06 is 5.19 eV, and without phonons nothing is absorbed between the two.", "The transition across r²SCAN's least direct gap, at the zone-boundary point k = (0, 0, 1), is forbidden or nearly so: its Kane energy 2|p|²/m is under 0.01 eV. The first transition at that point whose mean Kane energy is 1 eV or more lies 0.14 eV higher.", "Some polarisation reaches 1 per μm at 5.38 eV, and at 5.46 eV all of them do, a spread of 0.08 eV. By axis, it is first reached at 5.38 eV across c and 5.46 eV along c.", "Up to 12 eV, the mean ε₂, smoothed, has 6 peaks, of which the lowest in energy and the most prominent are 5.2 at 5.8 eV, 4.4 at 6.8 eV, 4.5 at 8.0 eV and 5.1 at 8.5 eV.", "The remaining notes are on the crystal's structure and ground state.", "The crystal's relaxation moved far from the starting structure.", "The crystal lies 71 meV per atom above another structure of this formula, one built by analogy with a form of K₃PO₄, in space group Pnma.", "Another structure of this formula, one from the Materials Project in space group P2_13, lies 55 meV per atom below the crystal."]}, "run_times": {"this_property": ["HSE06 single point with band energies (8 atoms, 32 k-points, bands at 2 k-points): 13 s on 16 vCPUs (AMD EPYC).", "r²SCAN single point with independent-particle optics, 2 runs (8 atoms, 5×5×5 k-mesh): 9 s (1 k-point for the optics, 22 empty bands) and 86 s (37 empty bands) on 4 vCPUs (AMD EPYC).", "Together these used 9.8 vCPU-minutes."]}}